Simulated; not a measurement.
{"formula": "ReB2", "space_group": "P6_3/mmc", "property": "relaxed structure and ground state", "method": {"name": "PBE+D3", "program": "dft", "in_general": "The crystal is relaxed with density functional theory in a plane-wave PAW code, using PBE+D3, with spin. That is PBE, a GGA functional, with the D3(BJ) correction for dispersion forces. DFT starts from a learned potential's guess (PET-MAD or PET-OMat) where that lies near the starting structure, and from the starting structure too where the guess goes far. A few collinear magnetic orders are tried wherever a moment survives, and the relaxation keeps the starting symmetry unless such an order lowers it. All this is at 0 K, for perfectly ordered crystals, without zero-point energy, spin–orbit coupling or a Hubbard U."}, "values": {"volume_Å3_per_atom": 8.98, "density_g_per_cm3": 12.81, "formation_energy_eV_per_atom": -0.462, "band_gap_eV": 0.0, "magnetic_order": "none"}, "structure": {"cell": {"a": 2.888, "c": 7.459}, "sites": [["Re", "2c", "1/3", "2/3", 0.25], ["B", "4f", "1/3", "2/3", 0.5477]], "relaxed_in": "PBE+D3", "starting_structure": "a measured one from the Crystallography Open Database", "before_relaxation": {"space_group": "P6_3/mmc", "cell": {"a": 2.9, "c": 7.478}, "sites": [["Re", "2c", "1/3", "2/3", 0.25], ["B", "4f", "1/3", "2/3", 0.548]]}}, "measured": ["Measured at an unlisted temperature: a = 2.900 Å and c = 7.478 Å (Acta Crystallographica, 1962; COD 2310090). The relaxed volume is 1.1% smaller. In the measured cell, the relaxed fractional coordinates put every atom within 0.01 Å of its measured place."], "notes_on_the_results": {"notes": ["Relaxed ReB₂: space group P6_3/mmc, 6 atoms in the primitive cell, 8.98 Å³ per atom, 12.81 g/cm³", "Neighbours: Re has 8 B (2 at 2.22 and 6 at 2.25 Å) and 6 Re at 2.89 Å. B has 3 B at 1.81 Å and 4 Re (1 at 2.22 and 3 at 2.25 Å).", "Formation energy: −0.462 eV per atom, from hcp Re (space group P6_3/mmc) and α-rhombohedral B (space group R-3m).", "Magnetism: no moments. No lower state came from starting with parallel spins.", "Band gap (PBE+D3): none, so it is a metal. The density of states at the Fermi level, averaged over about 0.1 eV, is 0.21 per eV per atom."]}, "run_times": {"this_calculation": ["PBE+D3 single point, 5 runs (6 atoms): from 1 s (720 k-points, light settings) to 8 s (720 k-points, spin-polarised, light settings) on 4 vCPUs (Intel Xeon), summing to 17 s.", "PBE+D3 relaxation, 2 runs (6 atoms): 10 s (845 k-points, 6 steps) and 10 s (2,023 k-points, 5 steps) on 4 vCPUs.", "PBE+D3 single point with band energies (6 atoms, 1,176 k-points, bands at 304 k-points): 3 s on 4 vCPUs (AMD EPYC).", "s-dftd3, D3 dispersion energies at several volumes (6 atoms): 2 s on 4 vCPUs (AMD EPYC).", "Together these used 2.8 vCPU-minutes."]}}